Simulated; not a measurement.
{"step": "CoCl2* → CoCl* + Cl*", "face": "CoSi₂(110)", "about": "Part of a network of reactions for the thermal atomic layer deposition of CoSi2 on itself. The slab was cut from the crystal at rev-vdW-DF2's lattice (a = 5.349 Å), and is 7.6 Å thick, with its lowest 60% of atoms held and Co and Si outermost. In rev-vdW-DF2 its surface energy is 16% above that of the lowest face that was tried, (111), at chemical potentials midway between those of the film's equilibria with its two neighbouring solids. In rev-vdW-DF2's tests of this slab with Cl, CO and an adatom, a finer k-mesh than the energies' moved an energy of adsorption by up to 0.03 eV (1.8%), a wider cell (where the site was the same) by 0.02 eV (1.3%), and more held layers by 0.03 eV (1.8%), where the percentages are of those energies' mean size.", "method": "Plane-wave PAW DFT in our DFT code. rev-vdW-DF2 made the structures and vibrations, from starts that learned potentials proposed, and r²SCAN+rVV10, optB88-vdW and RPBE are single points on those structures. optB88-vdW is close kin to rev-vdW-DF2, so their agreement shows little, and RPBE has no dispersion, so it binds large fragments too weakly. A star marks what is adsorbed. Each fragment is alone in its cell on a clean face, where a film that grows is crowded and rough. Energies are electronic, with no zero-point energy unless they say so. The slab is Co30Si60, with its lowest 54 atoms held, in a cell of 1.21 nm² by 25 Å, with a dipole correction. Its k-mesh is 2×2 shifted for structures and 3×3 shifted for energies, which are extrapolated from a Gaussian smearing of 0.2 eV. Each energy had a search for lower electronic states. rev-vdW-DF2's also tested for a magnet, and the other methods have spin only where it found one. Wavenumbers are with the slab held still, so by the reduced mass the stretch of a bond to one of its atoms is too low, by up to about half where that atom is much the lighter. Reactants and products are each at their lowest found, and apart, from runs that aren't among those timed here. For a metal complex that any cycle doses, a whole silane, H2, O2, O3 and N2O, that is only among the forms in which it lands from the gas. Free molecules and solids were relaxed in rev-vdW-DF2 too, in cells and meshes of their own, and each method has one cutoff for them and the slab. Atoms count as bonded within 1.22 times the sum of their covalent radii plus 0.1 Å, and hollows of different stacking aren't told apart.", "search": "The learned potential PET-MAD began 18 scans and 40 guesses with the bonds half made, and refined the lowest, which it also tried at 24 other places. Another learned potential climbed from 32 copies of the lowest tops. DFT tried 2 of the lowest paths, and a lower one may exist. Moves between sites and conformers are taken to be faster than the step. One calculator jumped between all these structures, which is the likely cause of any warning on its trajectory's energy.", "known_errors": ["Against 15 barriers of small molecules on Ru, Rh, Ir and NiAl, derived from measurements (three are those of functionals that match molecular beams, one of them RPBE), the mean absolute error was 0.41 eV (46% of the mean size) in rev-vdW-DF2, 0.50 (55%) in r²SCAN+rVV10, 0.35 (39%) in optB88-vdW and 0.16 (18%) in RPBE. On average rev-vdW-DF2 put the 7 from the gas 0.56 eV (77%) too low, the 5 splittings on the surface 0.29 eV (31%) too low and the 3 recombinations 0.28 eV (22%) too high. In rev-vdW-DF2, 29 differences between them of over 0.2 eV (0.87 on average) were 58% off, and 86% had the right sign. So rev-vdW-DF2 missed our pass mark (0.2 eV and 25%, with differences under 50% off and 85% right in sign). RPBE met it. Trends between faces are barely tested. No measured case had a halogen, a precursor or a large ligand, or was on Mo or a silicide.", "In all 26 whole reactions that were checked against tabulated enthalpies (of metal halides, carbonyls and RuO₄), all four methods put the way from the gaseous precursor to the film too far uphill, by a mean 1.6 to 1.9 eV a molecule (47% to 57% of the mean size). Their spread doesn't show this error, and how it's shared among the steps is unknown.", "A random 162 steps were searched again on PET-MAD alone, about three times as hard and from another seed. In rev-vdW-DF2 its top was over 0.1 eV lower (about 14% of a typical barrier) in 24, and that much higher in 11. Only 10 of the lower ones were converged saddles that lead to the products, and those were at most 0.5 eV lower.", "As a test of the program alone, VASP made r²SCAN+rVV10 single points on the same structures for 1099 steps of smaller fragments without spin. Its barriers differed from our DFT code's by a mean 0.004 eV (0.6% of their mean size), and by at most 0.03."], "outcome": "The top is a saddle that was converged on DFT's forces, with a negative curvature along its mode. DFT relaxations from its two sides gave the structures before and after it. Those could stop at 0.05 eV/Å, so either may be a shelf and no true minimum.", "top_above_the_reactants_eV": {"rev-vdW-DF2": 0.24, "r²SCAN+rVV10": 0.1, "optB88-vdW": 0.36, "RPBE": 0.34, "range": "0.26 eV, 100% of their mean size (0.26 eV without RPBE)"}, "top_above_the_free_molecule_eV": {"rev-vdW-DF2": -3.27, "r²SCAN+rVV10": -2.84, "optB88-vdW": -3.04, "RPBE": -1.93, "range": "1.34 eV, 48% of their mean size (0.43 eV without RPBE)", "signs": "agree"}, "reaction_energy_eV": {"rev-vdW-DF2": -0.86, "r²SCAN+rVV10": -1.0, "optB88-vdW": -0.68, "RPBE": -0.76, "range": "0.32 eV, 39% of their mean size (0.32 eV without RPBE)", "signs": "agree"}, "rates": {"about": "By transition-state theory, at kT/h over the highest in free energy of the top and the two sides, with no tunnelling, diffusion or count of equivalent paths. Where two fragments meet, a constant is per site, and is to be multiplied by both coverages. The adsorbate's atoms vibrate harmonically on a rigid slab, with imaginary modes and those under 50 cm⁻¹ raised to that, which understates the entropy of what is loosely bound.", "°C": [200, 300, 400], "forward": {"rev-vdW-DF2_zero_point_change_to_the_top_eV": -0.04, "rev-vdW-DF2_prefactor_over_the_top_at_300_°C_per_s": "2.5e+13", "log10_rate_constant_per_s": {"rev-vdW-DF2": [11.1, 11.6, 11.9], "r²SCAN+rVV10": [12.6, 12.8, 12.9], "optB88-vdW": [10.0, 10.6, 11.1], "RPBE": [10.1, 10.7, 11.2], "range": [2.6, 2.2, 1.8], "range_without_RPBE": [2.6, 2.2, 1.8]}}, "backward": {"rev-vdW-DF2_zero_point_change_to_the_top_eV": -0.02, "rev-vdW-DF2_prefactor_over_the_top_at_300_°C_per_s": "1.0e+13", "log10_rate_constant_per_s": {"rev-vdW-DF2": [1.4, 3.5, 4.9], "r²SCAN+rVV10": [1.4, 3.4, 4.9], "optB88-vdW": [2.1, 4.0, 5.4], "RPBE": [1.4, 3.5, 4.9], "range": [0.7, 0.6, 0.5], "range_without_RPBE": [0.7, 0.6, 0.5]}}, "from_the_gas": {"about": "Of an ideal gas that is trapped at every collision, and then either leaves or takes this step, on 15 sites a nm².", "collisions_per_site_and_s_at_10_Pa": [7100.0, 6400.0, 5900.0], "log10_chance_per_collision": {"rev-vdW-DF2": [0.0, 0.0, 0.0], "r²SCAN+rVV10": [0.0, 0.0, 0.0], "optB88-vdW": [0.0, 0.0, 0.0], "RPBE": [0.0, 0.0, 0.0], "range": [0.0, 0.0, 0.0], "range_without_RPBE": [0.0, 0.0, 0.0]}}}, "in_rev-vdW-DF2": {"apart": {"CoCl2*": "Co to 2 Co and 2 Si; Cl to 1 Co (×2)", "CoCl*": "Co to 4 Co and 6 Si; Cl to 1 Co and 1 Si", "Cl*": "Cl to 1 Co and 1 Si"}, "along_the_path": {"before": {"eV_against_the_top_on_the_structures_mesh": -0.1, "parting_Co1–Cl2_Å": 2.29, "bonded": "Co to 2 Co and 2 Si; Cl to 1 Co (×2)"}, "top": {"eV_against_the_top_on_the_structures_mesh": 0.0, "parting_Co1–Cl2_Å": 2.44, "bonded": "Co to 3 Co and 6 Si; Cl to 1 Co (×2)"}, "after": {"eV_against_the_top_on_the_structures_mesh": -0.96, "parting_Co1–Cl2_Å": 4.58, "bonded": "Co to 4 Co and 6 Si; Cl to 1 Co and 1 Si; Cl to 1 Co"}}, "at_the_top": {"bonds_to_the_slab_Å": {"Co1–Si(s)": [2.28, 2.29, 2.7, 2.71, 2.71, 2.71], "Co1–Co(s)": [2.64, 2.65, 2.69], "Cl2–Co(s)": [2.29], "Cl3–Co(s)": [2.29]}, "own_bonds_Å": {"Co1–Cl2": 2.44, "Co1–Cl3": 2.43}, "bader_charge_e": -0.81, "bader_charges_e": {"Co1": 0.15, "Cl2": -0.48, "Cl3": -0.48}, "work_function_eV": {"clean": 5.09, "with_it": 5.43}, "d_band_centre_of_the_bonded_atoms_when_clean_eV": -1.27, "moment_of_the_cell_μB": 0.91, "largest_move_of_a_slab_atom_Å": 0.18, "wavenumbers_cm-1": "25i 22 56 83 138 167 171 229 240", "structure_Å": "Co1 0.00 0.00 0.40; Cl2 1.65 0.34 2.16; Cl3 -1.47 -0.83 2.16; Co(s) -0.50 1.43 -1.82; Si(s) 1.42 0.15 -1.90; Si(s) -1.20 -0.77 -1.90; Co(s) 2.57 0.51 0.07; Co(s) -2.33 -1.19 0.06; Si(s) -1.93 1.16 -0.02; Si(s) -0.47 -2.64 -0.02; Si(s) 0.77 2.11 -0.01; Si(s) 2.00 -1.76 -0.02"}}, "doubts": ["Some of these results are doubtful; see the notes after them."], "notes_on_the_results": {"doubts": ["On PET-MAD the molecule broke as it landed in 18 of 112 tries, so it probably also has a faster way to split than this one."]}, "run_times": ["a search for a fragment's poses with the learned potential PET-MAD (93 atoms): 622 s on 16 vCPUs (AMD EPYC).", "a search for a step's saddles with the learned potential PET-MAD (93 atoms): 668 s on 16 vCPUs (AMD EPYC).", "rev-vdW-DF2 search for a saddle and its ends in our DFT code, with the learned potential PET-MAD choosing the steps (93 atoms): 1,376 s on 16 vCPUs (AMD EPYC).", "rev-vdW-DF2 relaxation of a slab in our DFT code (90 atoms): 25 s on 16 vCPUs (AMD EPYC).", "rev-vdW-DF2 single point on a slab in our DFT code, with a search for lower electronic states, 3 runs (90 to 93 atoms): 59 to 470 s each on 16 vCPUs (AMD EPYC, Intel Xeon).", "r²SCAN+rVV10 single point on a slab in our DFT code, with a search for lower electronic states, 2 runs (90 to 93 atoms): 132 to 1,074 s each on 16 vCPUs (AMD EPYC, Intel Xeon).", "optB88-vdW single point on a slab in our DFT code, with a search for lower electronic states, 2 runs (90 to 93 atoms): 154 to 488 s each on 16 vCPUs (Intel Xeon).", "RPBE single point on a slab in our DFT code, with a search for lower electronic states, 2 runs (90 to 93 atoms): 38 to 372 s each on 16 vCPUs (AMD EPYC).", "searches for saddles and their ends with a learned potential, and not DFT (93 atoms): 31 s on one shared H100.", "rev-vdW-DF2 force constants of an adsorbate by finite differences in our DFT code (93 atoms): 335 s on 16 vCPUs (AMD EPYC)."]}